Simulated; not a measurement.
{"material": "amorphous Zr₇₆Ni₂₄", "nominal_atomic_percent": {"Ni": 24.0, "Zr": 76.0}, "how_its_cells_were_made": "The learned potential PET-MAD-S 1.6 cooled 6 melts of about 100 atoms (starting temperature 1800 to 2100 K) at 14 to 16 K/ps, with its pressure corrected to DFT's, to 45% of their starting temperature, and then to 300 K in a few ps. VASP, in r²SCAN at one k-point, without spin, then relaxed each glass's atoms and volume at 0 K. So fast a quench leaves more disorder than a real glass has, and the composition may really crystallise or unmix.", "cell": "Number 3 of 6. One cell's values scatter about the glass's.", "atoms_in_the_cell": {"Ni": 24, "Zr": 76}, "structure": {"method": "A learned potential's quench, relaxed in r²SCAN by VASP.", "cubic_cell_side_angstrom": 12.592, "positions_angstrom": {"Ni": [[1.34, 2.68, 1.43], [0.23, 4.9, 4.51], [9.34, 6.2, 7.96], [2.78, 0.69, 10.13], [7.52, 1.83, 10.4], [10.7, 5.66, 12.37], [2.08, 9.73, 2.31], [8.15, 2.76, 5.46], [8.35, 12.04, 7.48], [11.2, 12.28, 12.03], [4.03, 11.11, 6.31], [4.1, 12.15, 1.65], [11.08, 6.94, 4.0], [1.75, 9.69, 10.88], [5.24, 10.0, 8.53], [10.81, 11.43, 7.36], [11.97, 12.26, 2.03], [0.72, 10.88, 7.05], [7.51, 10.72, 3.38], [9.19, 8.68, 3.38], [5.17, 7.8, 0.23], [4.52, 11.05, 10.57], [0.62, 12.04, 10.64], [11.25, 7.8, 8.64]], "Zr": [[0.66, 7.43, 1.71], [11.46, 1.84, 0.79], [7.42, 5.05, 6.26], [2.24, 5.08, 2.51], [0.07, 10.29, 0.29], [5.47, 5.56, 1.76], [12.5, 2.15, 10.5], [10.37, 7.95, 0.96], [5.38, 5.88, 11.05], [10.2, 1.15, 6.27], [1.32, 8.07, 7.9], [9.54, 3.42, 11.31], [6.43, 3.28, 12.5], [6.67, 8.74, 10.87], [7.61, 1.98, 7.92], [4.84, 0.31, 8.01], [6.28, 3.12, 3.73], [0.53, 4.65, 12.37], [4.76, 5.62, 8.05], [9.1, 9.65, 8.39], [8.62, 0.7, 12.46], [3.87, 2.25, 1.81], [11.75, 6.12, 6.75], [3.58, 10.08, 0.17], [2.23, 5.26, 6.59], [2.74, 3.0, 4.43], [0.08, 3.15, 6.78], [12.07, 12.08, 4.79], [11.37, 5.07, 2.28], [1.8, 12.49, 2.88], [2.61, 10.95, 8.77], [1.24, 7.28, 4.71], [8.83, 3.28, 1.85], [3.26, 3.32, 11.82], [6.52, 8.02, 4.63], [2.2, 5.44, 9.81], [4.42, 0.52, 4.56], [4.96, 0.63, 11.82], [6.7, 7.69, 7.93], [7.17, 8.46, 1.66], [10.19, 4.13, 4.89], [1.86, 0.47, 12.56], [2.04, 0.71, 6.08], [9.32, 10.75, 5.15], [0.16, 0.43, 8.23], [4.63, 5.61, 4.83], [9.6, 0.91, 3.37], [3.68, 8.18, 9.82], [11.78, 5.01, 9.6], [6.56, 0.53, 2.18], [7.6, 4.85, 9.34], [11.68, 9.16, 6.23], [8.03, 5.9, 0.1], [5.01, 2.98, 6.54], [9.99, 0.16, 9.67], [9.37, 10.15, 11.51], [6.51, 10.44, 6.51], [5.22, 2.89, 9.66], [9.61, 11.02, 1.76], [7.17, 0.43, 5.19], [9.22, 7.56, 5.77], [2.0, 10.21, 4.87], [11.98, 10.15, 9.51], [0.19, 7.57, 11.01], [11.81, 9.48, 3.28], [3.77, 7.82, 2.82], [7.04, 11.75, 9.88], [2.79, 6.99, 12.48], [8.28, 5.97, 3.23], [2.47, 2.61, 8.62], [4.02, 8.4, 6.47], [5.02, 10.48, 3.45], [10.08, 3.4, 8.1], [6.68, 10.93, 0.37], [12.51, 2.4, 3.61], [9.52, 7.19, 10.36]]}}, "density": {"method": "The volume that VASP's r²SCAN gave after the learned potential's quench.", "known_error": "Against 31 measured amorphous metals it was 3% high on average, and its root-mean-square error in a change was 9%.", "g_per_cm3": 6.94}, "resistivity": {"method": "Calculated by the Kubo–Greenwood formula, in r²SCAN without spin, by our plane-wave PAW DFT code, at 500 eV on a shifted 3×3×3 mesh. The formula's delta function is broadened to a half-width of 0.1 eV at 1/e of its height. The conductivity is averaged over the axes. The structure is VASP's relaxed one, with no thermal motion, so the temperature enters only by the Fermi function. Spin–orbit coupling, localisation beyond the cell, and a real sample's impurities, voids and surfaces are left out.", "known_error": "It narrowly missed our bar on 93 measured amorphous metals with under 40% of Mn, Fe and Co. It was about 10% low on average, and the root-mean-square error of the logarithm was 26% (32% among films), against 53% for one constant. By a split made afterwards, the 71 that are based on transition metals give 21% against 28%, with 83% of clearly different pairs in the right order, where our bar is 85%. All ten that measure over 300 µΩ cm came out at 0.4 to 0.7 of that. Only one of the 93 held nitrogen, and none was a boride or phosphide of an early transition metal.", "at_300_k_microohm_cm": 160.0, "at_other_broadenings_microohm_cm": {"0.05 eV": 160.0, "0.2 eV": 153.0, "0.4 eV": 143.0}, "notes_on_the_results": {"cautions": ["Among the checked alloys that were calculated at 100 to 200 µΩ cm, one constant did as well as this method (22%), so a small difference from another such alloy may not be real."]}}, "density_of_states": {"method": "Our sums over the same levels, in r²SCAN without spin, by our plane-wave PAW DFT code, each broadened by exp(−x²/s²) with s = 0.15 eV, and counting both spins.", "known_error": "It wasn't checked against measurements. A measured Sommerfeld coefficient is larger than the bare one, by the electrons' coupling to vibrations and spins.", "at_the_fermi_level_per_ev_and_atom": 1.0}, "run_times": ["r²SCAN ground state and Kubo–Greenwood sums in our DFT code (100 atoms): 430 s on 16 vCPUs (AMD EPYC)."]}